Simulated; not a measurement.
{"material": "amorphous Ge₄₀In₁₇Te₄₃", "nominal_atomic_percent": {"Ge": 40.0, "In": 17.0, "Te": 43.0}, "how_its_cells_were_made": "A learned potential (a NEP) cooled 6 melts of about 100 atoms (starting temperature 1200 K) at 0.7 K/ps, under 0.3 GPa, and another, PET-MAD, annealed them. VASP, in r²SCAN+rVV10 without spin, then relaxed each glass's atoms and volume at 0 K. The melts were cooled under a load, which was chosen to bring six trial glasses near their measured densities. So fast a quench leaves more disorder than a real glass has, and the composition may really crystallise or unmix.", "cell": "Number 5 of 6. One cell's values scatter about the glass's.", "atoms_in_the_cell": {"Ge": 39, "In": 16, "Te": 42}, "structure": {"method": "A learned potential's quench, last relaxed in r²SCAN+rVV10 by our DFT code.", "cubic_cell_side_angstrom": 14.275, "positions_angstrom": {"Ge": [[9.75, 6.67, 5.38], [13.64, 13.23, 8.68], [1.2, 4.55, 10.89], [5.88, 13.55, 11.2], [8.14, 2.88, 3.52], [10.53, 3.37, 2.75], [11.11, 8.78, 5.21], [11.33, 5.27, 4.11], [7.93, 8.8, 12.83], [11.43, 9.43, 2.72], [7.61, 14.09, 6.94], [10.39, 2.08, 12.92], [9.21, 5.1, 7.27], [12.62, 1.9, 2.33], [9.64, 5.87, 9.57], [13.6, 11.81, 0.47], [6.94, 10.05, 10.76], [9.89, 2.74, 6.93], [8.0, 6.66, 3.66], [4.69, 11.44, 8.09], [7.8, 2.06, 5.81], [12.97, 4.2, 5.58], [11.7, 2.25, 10.72], [11.87, 8.49, 11.6], [6.52, 4.7, 3.08], [0.39, 8.39, 3.92], [13.21, 1.4, 8.79], [13.6, 12.21, 6.21], [5.57, 5.76, 10.15], [2.95, 9.5, 7.88], [4.33, 1.02, 2.97], [3.9, 5.63, 13.68], [12.2, 2.14, 6.62], [5.89, 2.23, 14.17], [2.34, 5.53, 6.5], [2.54, 8.35, 10.18], [11.57, 4.73, 10.54], [13.41, 8.08, 6.06], [14.14, 5.89, 6.96]], "In": [[7.63, 10.34, 6.27], [7.99, 10.14, 2.17], [0.06, 9.87, 10.86], [9.64, 13.28, 5.22], [2.61, 13.15, 3.22], [3.26, 12.03, 13.86], [13.72, 3.92, 0.32], [6.94, 2.61, 9.94], [9.12, 12.63, 12.92], [2.17, 8.86, 1.98], [1.66, 1.59, 5.79], [13.61, 13.25, 12.37], [9.89, 4.21, 0.3], [2.65, 0.75, 13.48], [3.72, 4.88, 3.72], [2.85, 1.13, 10.49]], "Te": [[7.9, 1.17, 12.52], [1.12, 9.94, 13.81], [13.55, 6.17, 9.57], [9.2, 7.62, 1.53], [9.51, 1.44, 9.15], [8.01, 5.02, 11.4], [4.31, 7.15, 1.64], [1.96, 13.04, 5.98], [4.53, 3.52, 11.5], [1.22, 6.03, 13.25], [12.93, 6.71, 2.51], [1.57, 12.69, 10.13], [4.75, 7.7, 11.9], [6.93, 0.83, 2.21], [11.78, 12.37, 10.3], [1.26, 2.62, 8.43], [3.22, 2.85, 1.3], [0.18, 9.87, 7.7], [3.16, 7.97, 5.75], [13.74, 10.86, 3.46], [4.4, 2.1, 5.33], [10.44, 9.99, 13.31], [10.37, 10.83, 6.79], [11.1, 14.25, 0.0], [10.06, 8.4, 9.58], [4.48, 11.18, 11.04], [0.72, 14.01, 1.36], [6.98, 4.69, 0.41], [5.2, 0.43, 8.83], [0.4, 3.29, 3.8], [6.49, 8.8, 4.17], [2.85, 5.94, 9.12], [6.71, 4.25, 7.13], [6.27, 9.0, 8.38], [10.02, 11.94, 2.71], [11.64, 5.89, 12.95], [6.84, 11.06, 14.03], [12.3, 0.24, 4.79], [14.27, 1.92, 12.3], [5.99, 12.5, 5.49], [8.11, 12.38, 10.17], [4.04, 10.99, 2.33]]}}, "density": {"method": "The volume that VASP's r²SCAN+rVV10 gave after the learned potential's quench.", "known_error": "It was about 4% under the measured density in 32 chalcogenide glasses and films.", "g_per_cm3": 5.72}, "thermal_conductivity": {"method": "Calculated by the harmonic theory of Allen and Feldman, in r²SCAN+rVV10 without spin, by our plane-wave PAW DFT code. That relaxed the cell's atoms again at its volume, to 0.003 eV/Å, and found its force constants by perturbation theory, at 300 eV and Γ. They were interpolated to 4×4×4 wavevectors. The long-ranged forces of the Born charges are left out in this cell, where the filled and empty levels at that k-point, which may be a defect's, lie within 0.5 eV, and the levels there are smeared by 0.05 eV. A mode's diffusivity sums its couplings to the others by the heat flux, and we gave that sum's delta function a Gaussian's standard deviation of 0.35 meV, which is four spacings of the lower half of the modes. The modes have Bose–Einstein statistics, and the structure is frozen at every temperature. Anharmonicity, the long free paths of sound waves, any electrons' heat and a film's interfaces are left out.", "known_error": "It usually reads low, and it failed its check on changes. For about 35 chalcogenide glasses and films at room temperature, it gave a median of about 0.75 of the measured value, and 0.6 to 1.15 for eight in ten. Most bulk selenides read about 0.7, as did Ge₂Sb₂Te₅, the best-measured film, while one laboratory's films and two Te-rich glasses mostly read high. It followed the changes among bulk Ge–Ga–Se glasses, but among like tellurides it did worse than assuming none. Other temperatures are unchecked, and many such glasses soften or crystallise below 600 K.", "at_300_k_w_per_m_k": 0.173, "along_x_y_and_z_at_300_k_w_per_m_k": [0.167, 0.166, 0.187], "by_temperature_w_per_m_k": {"100 K": 0.16, "150 K": 0.168, "200 K": 0.171, "250 K": 0.172, "300 K": 0.173, "400 K": 0.174, "500 K": 0.174, "600 K": 0.175}}, "run_times": ["r²SCAN+rVV10 relaxation, perturbation theory and Allen–Feldman sums in our DFT code (97 atoms): 805 s on 16 vCPUs (AMD EPYC)."]}